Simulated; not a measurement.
{"formula": "Sc3GeSe2", "space_group": "Immm", "property": "Bader charges", "method": {"name": "r²SCAN, with Bader's analysis of the density", "program": "our DFT code", "known_error": "In our tests on over 100 crystals, our DFT code's and VASP's mean charges of an element differed by 0.01 e in the median, and by about 0.3 e at most, in perchlorates, where our DFT code's match a calculation with all the electrons."}, "notes": ["A Bader charge is not an oxidation state: in a salt it's usually smaller, and in an alloy it also counts how the atoms share the space.", "Our own script averages the atoms' charges, and gives any maximum of the density on a bond between two like atoms of a non-metal or metalloid to those atoms.", "Electrons between the atoms, as in an electride, count as an atom's unless the density has a maximum there."], "values": {"mean_charges_e": {"Sc": 1.62, "Ge": -1.94, "Se": -1.46}, "mean_basin_volumes_Å3": {"Sc": 11.4, "Ge": 30.7, "Se": 29.4}}, "structure": {"cell": {"a": 3.876, "b": 5.466, "c": 11.701}, "sites": [["Sc", "2a", 0, 0, 0], ["Sc", "4i", 0, 0, 0.3427], ["Ge", "2d", 0.5, 0, 0.5], ["Se", "4j", 0.5, 0, 0.169]], "relaxed_in": "r²SCAN", "starting_structure": "a calculated one from the Open Quantum Materials Database"}, "ground_state": {"method": "r²SCAN", "program": "our DFT code", "energy_above_hull_meV_per_atom": 0, "magnetic_order": "none"}, "run_times": {"this_property": ["Our DFT code, r²SCAN single point with Bader charges (6 atoms, 960 k-points): 22 s on 4 vCPUs (AMD EPYC)."]}}